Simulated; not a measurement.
{"pair": "As–Hg", "atomic_numbers": [33, 80], "series": ["Short-range repulsion between As and another atom", "Short-range repulsion between Hg and another atom"], "about": "The energy of two neutral atoms as they're pushed together, over that of the separate atoms in the same method. It sets how an ion scatters and slows in plasma etching, sputtering and implantation. Each value is that of the lowest electronic state found with the nuclei at rest. A real collision can be too fast to stay in that state, and can eject electrons, and in a solid the neighbours change the last few eV.", "method": "All-electron calculations in PySCF, spin-unrestricted, with scalar relativity (spin-free X2C), Gaussian nuclei, density fitting and no spin–orbit coupling. The basis is Dyall's uncontracted all-electron triple-zeta one, to which we added even-tempered diffuse functions, and d and f functions in its gaps. It has no counterpoise correction. Of the functionals, r²SCAN is the main one, and only ωB97M-V has a term for dispersion.", "search": "At each distance r²SCAN searched the spins and the numbers of filled σ, π, δ and φ orbitals, in the like double-zeta basis, with real orbitals and the symmetry C2v. It moved one electron at a time, tried the neighbouring distances' configurations and orbitals, and tried opposite spins on the two atoms. The other methods ranked up to twelve of its configurations within 2 eV of its lowest, in that basis. Its own lowest few and each of theirs were then run in the triple-zeta basis, where each method gives its lowest. They all start from r²SCAN's orbitals, so they can miss a state that it puts higher or lacks, as where Hartree–Fock would part the two spins further, or slide into another of the same symmetry. No solution's stability was tested, so one may be a saddle point, and too high. For each free atom, up to eight within 2 eV were run in every method. A d-block atom was also run from every high-spin filling of its s and d orbitals, and of their hybrids. Under about 100 eV, Hartree–Fock then made a like search of its own for the pair, and gives the lower of its two results. MP2 and CCSD(T) weren't run on that search's states.", "correlated_methods": "CCSD(T) is unrestricted MP2 in the triple-zeta basis, plus the difference between CCSD(T) and MP2 in the double-zeta one, without its highest empty orbitals. For the pair it's the lowest over the configurations that are lowest in r²SCAN, ωB97M-V or MP2. A run with an amplitude over 0.6 has broken down, and isn't counted, for the pair or for an atom. CCSD(T) also needs the same Hartree–Fock determinant in both bases. So under 100 eV it isn't given where a jump in the difference between their MP2 correlation energies suggests otherwise, as at about 0.2% of points. MP2 and CCSD(T) correlate the outer 17 of the 113 electrons, and are given only at distances where a gap still lies between those and the rest. In MP2 tests of four heavy pairs that freeze shallow shells, that raised the repulsion by up to 4% at 20 to 110 eV, and by up to 16% at a few eV.", "formulas": "ZBL, Kr–C and Molière aren't calculations of this pair. They're the general screened Coulomb formulas that simulators of sputtering and implantation use, with the last two on Firsov's screening length, as in SDTrimSP's manual (Mutzke et al., report IPP 2019-02).", "numerical_checks": "A sample of 89 pairs was searched again, about twice as widely. Atoms with open d shells are the hardest to search, and there is one such atom in 39 of those pairs, and two in 14. Of the sample's 1845 distances, the second search was over 0.05 eV lower at 5 (at worst by 0.08 eV, for Mg–La at 2.2 Å, or 4% of its energy of 2.11 eV), and the first at 4 (at worst by 0.12 eV, for Br–Zr at 2 Å, or 7.1% of its energy of -1.67 eV). At 24 test geometries of 12 pairs, a much finer grid, exact integrals on the same density, and dropping fewer nearly dependent functions each moved r²SCAN's repulsion by at most 0.004 eV, and at most 0.7%.", "lab_check": "This sort of pair hasn't been checked against measurements, which we have only for pairs of noble gases. Pairs of noble gases missed our check against 26 curves of 14 pairs, which were fitted to the scattering of fast beams between 1954 and 1974, and mostly come from one review (Leonas, Sov. Phys. Usp. 15, 266 (1973)). At the middles of those curves, from 0.4 to 78 eV, r²SCAN's closest approach is off by a mean 5.4% (the mark was 5%, the signed mean is +3.7% and the worst 13%), CCSD(T)'s by 5.4% and the ZBL formula's by 9.7%. In its changes between pairs, of a mean 0.61 Å, r²SCAN is off by 21% (the mark was a third), with the right sign in 219 of the 222 over 0.1 Å.", "free_atoms_in_r²SCAN": {"As": {"spin": 3, "highest_filled_level_eV": -6.31}, "Hg": {"spin": 0, "highest_filled_level_eV": -7.01}}, "energies_eV": [{"distance_Å": 0.35, "r²SCAN": 9081.5, "LDA": 9060.4, "PBE0": 9076.0, "ωB97M-V": 9080.6, "Hartree–Fock": 9088.5, "ZBL": 9924.9, "Kr–C": 8941.8, "Molière": 10188.3}, {"distance_Å": 0.4, "r²SCAN": 6255.0, "LDA": 6237.7, "PBE0": 6250.8, "ωB97M-V": 6254.4, "Hartree–Fock": 6261.4, "ZBL": 6833.5, "Kr–C": 6099.6, "Molière": 7269.9}, {"distance_Å": 0.45, "r²SCAN": 4420.6, "LDA": 4405.7, "PBE0": 4417.3, "ωB97M-V": 4420.4, "Hartree–Fock": 4427.1, "ZBL": 4838.2, "Kr–C": 4273.5, "Molière": 5297.1}, {"distance_Å": 0.5, "r²SCAN": 3155.0, "LDA": 3142.6, "PBE0": 3152.4, "ωB97M-V": 3155.0, "Hartree–Fock": 3160.2, "MP2": 3158.3, "CCSD(T)": 3158.6, "ZBL": 3503.9, "Kr–C": 3061.2, "Molière": 3919.4}, {"distance_Å": 0.6, "r²SCAN": 1664.8, "LDA": 1656.6, "PBE0": 1663.4, "ωB97M-V": 1664.9, "Hartree–Fock": 1667.0, "MP2": 1665.8, "CCSD(T)": 1665.9, "ZBL": 1937.0, "Kr–C": 1655.6, "Molière": 2217.1}, {"distance_Å": 0.7, "r²SCAN": 948.2, "LDA": 942.0, "PBE0": 947.5, "ωB97M-V": 948.5, "Hartree–Fock": 950.5, "MP2": 949.8, "CCSD(T)": 949.8, "ZBL": 1128.7, "Kr–C": 944.3, "Molière": 1292.9}, {"distance_Å": 0.8, "r²SCAN": 572.0, "LDA": 566.9, "PBE0": 571.7, "ωB97M-V": 572.5, "Hartree–Fock": 575.6, "MP2": 574.4, "CCSD(T)": 574.6, "ZBL": 684.1, "Kr–C": 559.5, "Molière": 770.3}, {"distance_Å": 0.9, "r²SCAN": 353.8, "LDA": 349.7, "PBE0": 353.9, "ωB97M-V": 354.4, "Hartree–Fock": 357.8, "MP2": 356.4, "CCSD(T)": 356.7, "ZBL": 427.7, "Kr–C": 340.8, "Molière": 466.3}, {"distance_Å": 1.0, "r²SCAN": 221.1, "LDA": 217.7, "PBE0": 221.3, "ωB97M-V": 221.6, "Hartree–Fock": 224.7, "MP2": 223.2, "CCSD(T)": 223.5, "ZBL": 274.5, "Kr–C": 211.9, "Molière": 285.8}, {"distance_Å": 1.1, "r²SCAN": 138.4, "LDA": 135.6, "PBE0": 138.6, "ωB97M-V": 138.9, "Hartree–Fock": 141.7, "MP2": 139.9, "CCSD(T)": 140.3, "ZBL": 180.2, "Kr–C": 133.7, "Molière": 177.0}, {"distance_Å": 1.2, "r²SCAN": 87.49, "LDA": 85.18, "PBE0": 87.74, "ωB97M-V": 87.95, "Hartree–Fock": 90.41, "MP2": 88.56, "CCSD(T)": 89.02, "ZBL": 120.8, "Kr–C": 85.38, "Molière": 110.5}, {"distance_Å": 1.3, "r²SCAN": 55.85, "LDA": 53.87, "PBE0": 56.12, "ωB97M-V": 56.28, "Hartree–Fock": 58.59, "MP2": 56.63, "CCSD(T)": 57.1, "ZBL": 82.47, "Kr–C": 55.01, "Molière": 69.46}, {"distance_Å": 1.4, "r²SCAN": 35.84, "LDA": 34.12, "PBE0": 36.12, "ωB97M-V": 36.25, "Hartree–Fock": 38.49, "MP2": 36.46, "CCSD(T)": 36.92, "ZBL": 57.27, "Kr–C": 35.7, "Molière": 43.93}, {"distance_Å": 1.5, "r²SCAN": 23.02, "LDA": 21.48, "PBE0": 23.29, "ωB97M-V": 23.4, "Hartree–Fock": 25.59, "MP2": 23.53, "CCSD(T)": 23.98, "ZBL": 40.38, "Kr–C": 23.31, "Molière": 27.93}, {"distance_Å": 1.6, "r²SCAN": 14.71, "LDA": 13.34, "PBE0": 14.98, "ωB97M-V": 15.07, "Hartree–Fock": 17.2, "MP2": 15.18, "CCSD(T)": 15.58, "ZBL": 28.87, "Kr–C": 15.29, "Molière": 17.83}, {"distance_Å": 1.8, "r²SCAN": 5.829, "LDA": 4.707, "PBE0": 6.057, "ωB97M-V": 6.128, "Hartree–Fock": 8.069, "MP2": 6.246, "CCSD(T)": 6.531, "ZBL": 15.29, "Kr–C": 6.666, "Molière": 7.352}, {"distance_Å": 2.0, "r²SCAN": 2.189, "LDA": 1.253, "PBE0": 2.365, "ωB97M-V": 2.424, "Hartree–Fock": 3.875, "MP2": 2.591, "CCSD(T)": 2.752, "ZBL": 8.424, "Kr–C": 2.943, "Molière": 3.07}, {"distance_Å": 2.2, "r²SCAN": 0.835, "LDA": 0.057, "PBE0": 0.981, "ωB97M-V": 1.024, "Hartree–Fock": 1.841, "MP2": 1.299, "CCSD(T)": 1.312, "ZBL": 4.78, "Kr–C": 1.313, "Molière": 1.294}, {"distance_Å": 2.4, "r²SCAN": 0.123, "LDA": -0.267, "PBE0": 0.268, "ωB97M-V": 0.341, "Hartree–Fock": 0.952, "MP2": 0.658, "CCSD(T)": 0.577, "ZBL": 2.773, "Kr–C": 0.591, "Molière": 0.55}, {"distance_Å": 2.6, "r²SCAN": -0.119, "LDA": -0.45, "PBE0": -0.009, "ωB97M-V": 0.061, "Hartree–Fock": 0.574, "MP2": 0.326, "CCSD(T)": 0.242, "ZBL": 1.636, "Kr–C": 0.268, "Molière": 0.236}, {"distance_Å": 2.8, "r²SCAN": -0.168, "LDA": -0.453, "PBE0": -0.091, "ωB97M-V": -0.032, "Hartree–Fock": 0.393, "MP2": 0.16, "CCSD(T)": 0.102, "ZBL": 0.977, "Kr–C": 0.122, "Molière": 0.102}], "closest_approach": {"about": "The turning point of a head-on collision with that energy in the centre-of-mass frame, by interpolating each method's energies.", "values": [{"energy_eV": 1, "distance_Å": {"r²SCAN": 2.168, "LDA": 2.028, "PBE0": 2.196, "ωB97M-V": 2.205, "Hartree–Fock": 2.383, "MP2": 2.277, "CCSD(T)": 2.268, "ZBL": 2.791, "Kr–C": 2.268, "Molière": 2.26}, "formulas'_errors_in_%_of_r²SCAN's_distance": {"ZBL": 28.8, "Kr–C": 4.6, "Molière": 4.3}, "of_the_methods_but_Hartree–Fock": {"spread_in_%_of_r²SCAN's_distance": 11.5, "against_ZBL": "all stop the atoms closer together"}}, {"energy_eV": 3, "distance_Å": {"r²SCAN": 1.935, "LDA": 1.875, "PBE0": 1.948, "ωB97M-V": 1.953, "Hartree–Fock": 2.068, "MP2": 1.964, "CCSD(T)": 1.979, "ZBL": 2.371, "Kr–C": 1.995, "Molière": 2.005}, "formulas'_errors_in_%_of_r²SCAN's_distance": {"ZBL": 22.5, "Kr–C": 3.1, "Molière": 3.6}, "of_the_methods_but_Hartree–Fock": {"spread_in_%_of_r²SCAN's_distance": 5.4, "against_ZBL": "all stop the atoms closer together"}}, {"energy_eV": 10, "distance_Å": {"r²SCAN": 1.684, "LDA": 1.658, "PBE0": 1.69, "ωB97M-V": 1.692, "Hartree–Fock": 1.742, "MP2": 1.694, "CCSD(T)": 1.702, "ZBL": 1.941, "Kr–C": 1.702, "Molière": 1.73}, "formulas'_errors_in_%_of_r²SCAN's_distance": {"ZBL": 15.3, "Kr–C": 1.1, "Molière": 2.7}, "of_the_methods_but_Hartree–Fock": {"spread_in_%_of_r²SCAN's_distance": 2.6, "against_ZBL": "all stop the atoms closer together"}}, {"energy_eV": 30, "distance_Å": {"r²SCAN": 1.44, "LDA": 1.428, "PBE0": 1.442, "ωB97M-V": 1.443, "Hartree–Fock": 1.461, "MP2": 1.445, "CCSD(T)": 1.448, "ZBL": 1.588, "Kr–C": 1.441, "Molière": 1.484}, "formulas'_errors_in_%_of_r²SCAN's_distance": {"ZBL": 10.3, "Kr–C": 0.0, "Molière": 3.0}, "of_the_methods_but_Hartree–Fock": {"spread_in_%_of_r²SCAN's_distance": 1.4, "against_ZBL": "all stop the atoms closer together"}}, {"energy_eV": 100, "distance_Å": {"r²SCAN": 1.171, "LDA": 1.165, "PBE0": 1.171, "ωB97M-V": 1.172, "Hartree–Fock": 1.177, "MP2": 1.173, "CCSD(T)": 1.174, "ZBL": 1.249, "Kr–C": 1.165, "Molière": 1.221}, "formulas'_errors_in_%_of_r²SCAN's_distance": {"ZBL": 6.7, "Kr–C": -0.5, "Molière": 4.3}, "of_the_methods_but_Hartree–Fock": {"spread_in_%_of_r²SCAN's_distance": 0.8, "against_ZBL": "all stop the atoms closer together"}}, {"energy_eV": 300, "distance_Å": {"r²SCAN": 0.935, "LDA": 0.932, "PBE0": 0.935, "ωB97M-V": 0.935, "Hartree–Fock": 0.938, "MP2": 0.937, "CCSD(T)": 0.937, "ZBL": 0.98, "Kr–C": 0.926, "Molière": 0.99}, "formulas'_errors_in_%_of_r²SCAN's_distance": {"ZBL": 4.8, "Kr–C": -0.9, "Molière": 5.9}, "of_the_methods_but_Hartree–Fock": {"spread_in_%_of_r²SCAN's_distance": 0.5, "against_ZBL": "all stop the atoms closer together"}}, {"energy_eV": 1000, "distance_Å": {"r²SCAN": 0.69, "LDA": 0.689, "PBE0": 0.69, "ωB97M-V": 0.69, "Hartree–Fock": 0.69, "MP2": 0.69, "CCSD(T)": 0.69, "ZBL": 0.724, "Kr–C": 0.689, "Molière": 0.749}, "formulas'_errors_in_%_of_r²SCAN's_distance": {"ZBL": 4.9, "Kr–C": -0.1, "Molière": 8.6}, "of_the_methods_but_Hartree–Fock": {"spread_in_%_of_r²SCAN's_distance": 0.2, "against_ZBL": "all stop the atoms closer together"}}, {"energy_eV": 3000, "distance_Å": {"r²SCAN": 0.508, "LDA": 0.507, "PBE0": 0.507, "ωB97M-V": 0.508, "Hartree–Fock": 0.508, "MP2": 0.508, "CCSD(T)": 0.508, "ZBL": 0.525, "Kr–C": 0.503, "Molière": 0.546}, "formulas'_errors_in_%_of_r²SCAN's_distance": {"ZBL": 3.5, "Kr–C": -0.9, "Molière": 7.6}, "of_the_methods_but_Hartree–Fock": {"spread_in_%_of_r²SCAN's_distance": 0.1, "against_ZBL": "all stop the atoms closer together"}}]}, "momentum_transfer_cross_section": {"about": "The classical scattering integral of 1 − cos θ over the impact area, at that energy in the centre-of-mass frame, by our own quadrature. A calculated curve counts only where it's positive, so the pair's attraction is left out. The nuclear stopping is the energy that the moving atom loses to one at rest, integrated over the impact area, and so is that area times half its loss in a head-on collision. It's for the elements' mean masses, and leaves out electronic stopping.", "values": [{"energy_eV": 100, "area_Å²": {"r²SCAN": 4.89, "LDA": 4.85, "PBE0": 4.89, "ωB97M-V": 4.9, "Hartree–Fock": 4.94, "MP2": 4.9, "CCSD(T)": 4.91, "ZBL": 5.65, "Kr–C": 4.84, "Molière": 5.26}, "formulas'_errors_in_%_of_r²SCAN's_area": {"ZBL": 15.5, "Kr–C": -1.0, "Molière": 7.6}, "nuclear_stopping": {"As on Hg": {"energy_in_the_laboratory_eV": 137, "eV_Å²": {"r²SCAN": 266.0, "ZBL": 307.0}}, "Hg on As": {"energy_in_the_laboratory_eV": 368, "eV_Å²": {"r²SCAN": 712.0, "ZBL": 823.0}}}}, {"energy_eV": 300, "area_Å²": {"r²SCAN": 3.21, "LDA": 3.19, "PBE0": 3.21, "ωB97M-V": 3.21, "Hartree–Fock": 3.22, "MP2": 3.22, "CCSD(T)": 3.22, "ZBL": 3.54, "Kr–C": 3.15, "Molière": 3.54}, "formulas'_errors_in_%_of_r²SCAN's_area": {"ZBL": 10.5, "Kr–C": -1.8, "Molière": 10.5}, "nuclear_stopping": {"As on Hg": {"energy_in_the_laboratory_eV": 412, "eV_Å²": {"r²SCAN": 523.0, "ZBL": 578.0}}, "Hg on As": {"energy_in_the_laboratory_eV": 1103, "eV_Å²": {"r²SCAN": 1400.0, "ZBL": 1550.0}}}}, {"energy_eV": 1000, "area_Å²": {"r²SCAN": 1.83, "LDA": 1.82, "PBE0": 1.82, "ωB97M-V": 1.83, "Hartree–Fock": 1.83, "MP2": 1.83, "CCSD(T)": 1.83, "ZBL": 1.99, "Kr–C": 1.81, "Molière": 2.11}, "formulas'_errors_in_%_of_r²SCAN's_area": {"ZBL": 9.2, "Kr–C": -1.0, "Molière": 15.7}, "nuclear_stopping": {"As on Hg": {"energy_in_the_laboratory_eV": 1374, "eV_Å²": {"r²SCAN": 993.0, "ZBL": 1080.0}}, "Hg on As": {"energy_in_the_laboratory_eV": 3677, "eV_Å²": {"r²SCAN": 2660.0, "ZBL": 2900.0}}}}, {"energy_eV": 3000, "area_Å²": {"r²SCAN": 1.01, "LDA": 1.0, "PBE0": 1.0, "ωB97M-V": 1.01, "Hartree–Fock": 1.01, "MP2": 1.01, "CCSD(T)": 1.0, "ZBL": 1.09, "Kr–C": 0.998, "Molière": 1.18}, "formulas'_errors_in_%_of_r²SCAN's_area": {"ZBL": 8.6, "Kr–C": -0.7, "Molière": 17.8}, "nuclear_stopping": {"As on Hg": {"energy_in_the_laboratory_eV": 4121, "eV_Å²": {"r²SCAN": 1640.0, "ZBL": 1780.0}}, "Hg on As": {"energy_in_the_laboratory_eV": 11032, "eV_Å²": {"r²SCAN": 4390.0, "ZBL": 4770.0}}}}]}, "electronic_states": {"about": "In r²SCAN. The screening is the energy as a share of the bare nuclei's repulsion. The spin is the excess of electrons with one spin over those with the other, or 2S. Where S² is well over S(S + 1), the determinant mixes several spin states, and its spin needn't be the true ground state's. Other methods' spins are given where their lowest configuration's differs. A dipole is positive if the second atom's end is. The next configuration's energy is over the lowest's, and is given only where one that was run lies within 1 eV. It has to differ in its numbers of σ, π, δ or φ electrons, or of doubly filled orbitals.", "values": [{"distance_Å": 0.35, "screening": 0.0836, "electrons": "40 σ, 47 π, 20 δ, 6 φ", "spin": 1, "S²": 1.76, "highest_filled_level_eV": -3.57, "dipole_D": -2.6, "spin_in_other_methods": {"LDA": 3, "PBE0": 3, "ωB97M-V": 3, "Hartree–Fock": 5}, "next_configuration_eV": 0.61, "starts_tried": 25}, {"distance_Å": 0.4, "screening": 0.0658, "electrons": "40 σ, 48 π, 20 δ, 5 φ", "spin": 1, "S²": 0.75, "highest_filled_level_eV": -4.62, "dipole_D": -3.11, "starts_tried": 16}, {"distance_Å": 0.45, "screening": 0.0523, "electrons": "41 σ, 48 π, 20 δ, 4 φ", "spin": 1, "S²": 0.76, "highest_filled_level_eV": -3.56, "dipole_D": -2.05, "next_configuration_eV": 0.57, "starts_tried": 11}, {"distance_Å": 0.5, "screening": 0.0415, "electrons": "41 σ, 48 π, 20 δ, 4 φ", "spin": 1, "S²": 0.76, "highest_filled_level_eV": -3.16, "dipole_D": 0.68, "starts_tried": 9}, {"distance_Å": 0.6, "screening": 0.0263, "electrons": "41 σ, 48 π, 20 δ, 4 φ", "spin": 1, "S²": 0.75, "highest_filled_level_eV": -2.59, "dipole_D": 2.93, "starts_tried": 8}, {"distance_Å": 0.7, "screening": 0.0175, "electrons": "41 σ, 48 π, 20 δ, 4 φ", "spin": 1, "S²": 0.75, "highest_filled_level_eV": -2.4, "dipole_D": 3.64, "starts_tried": 8}, {"distance_Å": 0.8, "screening": 0.012, "electrons": "41 σ, 48 π, 20 δ, 4 φ", "spin": 1, "S²": 0.75, "highest_filled_level_eV": -2.86, "dipole_D": -1.9, "starts_tried": 7}, {"distance_Å": 0.9, "screening": 0.00838, "electrons": "41 σ, 48 π, 20 δ, 4 φ", "spin": 1, "S²": 0.75, "highest_filled_level_eV": -5.8, "dipole_D": -1.26, "starts_tried": 6}, {"distance_Å": 1.0, "screening": 0.00582, "electrons": "41 σ, 48 π, 20 δ, 4 φ", "spin": 1, "S²": 0.76, "highest_filled_level_eV": -6.13, "dipole_D": -0.35, "next_configuration_eV": 0.17, "starts_tried": 6}, {"distance_Å": 1.1, "screening": 0.004, "electrons": "42 σ, 47 π, 20 δ, 4 φ", "spin": 1, "S²": 0.75, "highest_filled_level_eV": -5.79, "dipole_D": -0.46, "starts_tried": 6}, {"distance_Å": 1.2, "screening": 0.00276, "electrons": "42 σ, 47 π, 20 δ, 4 φ", "spin": 1, "S²": 0.75, "highest_filled_level_eV": -5.55, "dipole_D": 0.15, "starts_tried": 6}, {"distance_Å": 1.3, "screening": 0.00191, "electrons": "42 σ, 47 π, 20 δ, 4 φ", "spin": 1, "S²": 0.75, "highest_filled_level_eV": -5.37, "dipole_D": 0.62, "starts_tried": 9}, {"distance_Å": 1.4, "screening": 0.00132, "electrons": "42 σ, 47 π, 20 δ, 4 φ", "spin": 1, "S²": 0.76, "highest_filled_level_eV": -5.24, "dipole_D": 0.99, "starts_tried": 9}, {"distance_Å": 1.5, "screening": 0.000908, "electrons": "42 σ, 47 π, 20 δ, 4 φ", "spin": 1, "S²": 0.76, "highest_filled_level_eV": -5.14, "dipole_D": 1.3, "starts_tried": 10}, {"distance_Å": 1.6, "screening": 0.000619, "electrons": "42 σ, 47 π, 20 δ, 4 φ", "spin": 1, "S²": 0.76, "highest_filled_level_eV": -5.05, "dipole_D": 1.57, "starts_tried": 10}, {"distance_Å": 1.8, "screening": 0.000276, "electrons": "42 σ, 47 π, 20 δ, 4 φ", "spin": 1, "S²": 0.76, "highest_filled_level_eV": -4.9, "dipole_D": 2.02, "next_configuration_eV": 0.97, "starts_tried": 10}, {"distance_Å": 2.0, "screening": 0.000115, "electrons": "42 σ, 47 π, 20 δ, 4 φ", "spin": 1, "S²": 0.76, "highest_filled_level_eV": -4.74, "dipole_D": 2.38, "spin_in_other_methods": {"Hartree–Fock": 3}, "next_configuration_eV": 0.43, "starts_tried": 9}, {"distance_Å": 2.2, "screening": 4.83e-05, "electrons": "43 σ, 46 π, 20 δ, 4 φ", "spin": 3, "S²": 3.76, "highest_filled_level_eV": -4.56, "dipole_D": -0.19, "spin_in_other_methods": {"LDA": 1, "PBE0": 1, "ωB97M-V": 1, "MP2": 1, "CCSD(T)": 1}, "next_configuration_eV": 0.02, "starts_tried": 13}, {"distance_Å": 2.4, "screening": 7.79e-06, "electrons": "43 σ, 46 π, 20 δ, 4 φ", "spin": 3, "S²": 3.76, "highest_filled_level_eV": -4.8, "dipole_D": -0.02, "next_configuration_eV": 0.41, "starts_tried": 12}, {"distance_Å": 2.6, "screening": -8.11e-06, "electrons": "43 σ, 46 π, 20 δ, 4 φ", "spin": 3, "S²": 3.76, "highest_filled_level_eV": -5.03, "dipole_D": 0.11, "next_configuration_eV": 0.75, "starts_tried": 11}, {"distance_Å": 2.8, "screening": -1.24e-05, "electrons": "43 σ, 46 π, 20 δ, 4 φ", "spin": 3, "S²": 3.76, "highest_filled_level_eV": -5.25, "dipole_D": 0.16, "starts_tried": 11}]}, "convergence_with_the_basis": [{"distance_Å": 0.5, "r²SCAN_eV": {"double_zeta": 3186.4, "triple_zeta": 3155.0, "quadruple_zeta": 3150.5}, "triple_over_quadruple_in_%": 0.1}, {"distance_Å": 0.9, "r²SCAN_eV": {"double_zeta": 357.4, "triple_zeta": 353.8, "quadruple_zeta": 352.1}, "triple_over_quadruple_in_%": 0.5}, {"distance_Å": 1.4, "r²SCAN_eV": {"double_zeta": 36.36, "triple_zeta": 35.84, "quadruple_zeta": 35.68}, "triple_over_quadruple_in_%": 0.5}, {"distance_Å": 2.0, "r²SCAN_eV": {"double_zeta": 2.273, "triple_zeta": 2.189, "quadruple_zeta": 2.164}, "triple_over_quadruple_in_%": 1.1}], "against_VASP": {"about": "How close VASP's PAW files can come. These are other runs than those above: r²SCAN without spin and with Fermi smearing of 0.3 eV, for the pair and its atoms, so that both codes treat spin and occupations alike. The values are free energies. VASP had its PBE-made files, a cubic box of 11 Å and the stated cutoff. Its error is against PySCF with all electrons, and includes those of its frozen cores, its overlapping spheres, its cutoff and its box, and that of PySCF's basis. The box's reached 3.5% in tests with Cs, at 3 eV. VASP's error is given as a percentage only where the all-electron repulsion is over 3 eV. A null is a run that didn't converge or finish, as VASP's may not where its spheres overlap far.", "values": [{"distance_Å": 1.1, "all_electrons_eV": 137.0, "VASP_eV": {"As and Hg at 400 eV": 89.34, "As_d and Hg at 400 eV": 149.9, "As_sv_GW and Hg_sv_GW at 900 eV": 139.3}, "error_in_%": {"As and Hg at 400 eV": -34.8, "As_d and Hg at 400 eV": 9.4, "As_sv_GW and Hg_sv_GW at 900 eV": 1.7}}, {"distance_Å": 1.2, "all_electrons_eV": 86.12, "VASP_eV": {"As and Hg at 400 eV": 63.38, "As_d and Hg at 400 eV": 94.1, "As_sv_GW and Hg_sv_GW at 900 eV": 85.93}, "error_in_%": {"As and Hg at 400 eV": -26.4, "As_d and Hg at 400 eV": 9.3, "As_sv_GW and Hg_sv_GW at 900 eV": -0.2}}, {"distance_Å": 1.3, "all_electrons_eV": 54.48, "VASP_eV": {"As and Hg at 400 eV": 44.47, "As_d and Hg at 400 eV": 58.55, "As_sv_GW and Hg_sv_GW at 900 eV": 54.33}, "error_in_%": {"As and Hg at 400 eV": -18.4, "As_d and Hg at 400 eV": 7.5, "As_sv_GW and Hg_sv_GW at 900 eV": -0.3}}, {"distance_Å": 1.4, "all_electrons_eV": 34.48, "VASP_eV": {"As and Hg at 400 eV": 30.59, "As_d and Hg at 400 eV": 36.14, "As_sv_GW and Hg_sv_GW at 900 eV": 34.59}, "error_in_%": {"As and Hg at 400 eV": -11.3, "As_d and Hg at 400 eV": 4.8, "As_sv_GW and Hg_sv_GW at 900 eV": 0.3}}, {"distance_Å": 1.5, "all_electrons_eV": 21.65, "VASP_eV": {"As and Hg at 400 eV": 20.46, "As_d and Hg at 400 eV": 22.17, "As_sv_GW and Hg_sv_GW at 900 eV": 21.81}, "error_in_%": {"As and Hg at 400 eV": -5.5, "As_d and Hg at 400 eV": 2.4, "As_sv_GW and Hg_sv_GW at 900 eV": 0.7}}, {"distance_Å": 1.6, "all_electrons_eV": 13.36, "VASP_eV": {"As and Hg at 400 eV": 13.22, "As_d and Hg at 400 eV": 13.52, "As_sv_GW and Hg_sv_GW at 900 eV": 13.47}, "error_in_%": {"As and Hg at 400 eV": -1.0, "As_d and Hg at 400 eV": 1.2, "As_sv_GW and Hg_sv_GW at 900 eV": 0.8}}, {"distance_Å": 1.8, "all_electrons_eV": 4.492, "VASP_eV": {"As and Hg at 400 eV": 4.717, "As_d and Hg at 400 eV": 4.653, "As_sv_GW and Hg_sv_GW at 900 eV": 4.545}, "error_in_%": {"As and Hg at 400 eV": 5.0, "As_d and Hg at 400 eV": 3.6, "As_sv_GW and Hg_sv_GW at 900 eV": 1.2}}, {"distance_Å": 2.0, "all_electrons_eV": 0.868, "VASP_eV": {"As and Hg at 400 eV": 1.001, "As_d and Hg at 400 eV": 1.002, "As_sv_GW and Hg_sv_GW at 900 eV": 0.905}}, {"distance_Å": 2.2, "all_electrons_eV": -0.475, "VASP_eV": {"As and Hg at 400 eV": -0.4, "As_d and Hg at 400 eV": -0.401, "As_sv_GW and Hg_sv_GW at 900 eV": -0.445}}, {"distance_Å": 2.4, "all_electrons_eV": -0.852, "VASP_eV": {"As and Hg at 400 eV": -0.806, "As_d and Hg at 400 eV": -0.808, "As_sv_GW and Hg_sv_GW at 900 eV": -0.826}}]}, "run_times": ["a free atom's levels in PySCF, in r²SCAN and then Hartree–Fock, to choose its frozen core, 2 runs (1 atoms): 3 to 8 s each on 16 vCPUs (AMD EPYC, Intel Xeon).", "all-electron runs of a free atom in PySCF: a search of its configurations in r²SCAN, and then LDA, PBE0, ωB97M-V, Hartree–Fock, MP2 and CCSD(T), 2 runs (1 atoms): 23 to 48 s each on 16 vCPUs (AMD EPYC, Intel Xeon).", "all-electron runs of the pair at each distance in PySCF: a search of its configurations in r²SCAN, and then LDA, PBE0, ωB97M-V, Hartree–Fock, MP2 and CCSD(T) (2 atoms): 3,563 s on 32 vCPUs (AMD EPYC).", "a search of the pair's configurations, in all-electron Hartree–Fock in PySCF (2 atoms): 1,127 s on 32 vCPUs (AMD EPYC).", "all-electron r²SCAN single points without spin in PySCF, of the pair and its atoms (2 atoms): 256 s on 16 vCPUs (Intel Xeon)."]}